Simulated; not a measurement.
{"conductor": "VSi2 (C40)", "space_group": "P6_222 (180)", "shape": "a free-standing (0001) film", "atoms_in_the_bare_cut's_repeat": "V3Si6", "nominal_thickness_nm_at_r²SCAN's_lattice": 0.63, "series": ["The (0001) films of VSi2 (C40)", "Conductors' bare films of about 0.7 nm in thickness"], "about": "The ballistic conductance counts the channels that are open along the current, with the atoms at rest. It's the most that this perfect periodic structure could pass, with ideal contacts, and isn't a resistivity: a real line conducts far less once it's longer than a mean free path, and roughness can scatter its surface's states most.", "method": "Plane-wave PAW DFT in VASP, in r²SCAN, PBEsol and RPBE, at 450 eV, with the datasets Si and V_pv, about 15 Å of vacuum and no dipole correction. The structure is r²SCAN's, and in PBEsol and RPBE it's scaled evenly to that method's own bulk volume, without being relaxed again. The self-consistent run, which gives the work function, has a Gaussian smearing of 0.06 eV, and k-points that span 60 Å or more. In its fixed potential we took the bands and their slopes at 1167 k-points in r²SCAN, on a mesh that is 3 times as fine near the Fermi level. Our own script then continued each level linearly across its cell of that mesh, found the chemical potential at 300 K, and averaged the number of open channels over the electrons' energies. The bulk's values are calculated likewise, along the same direction. The nominal thickness is that of a layer that holds the conductor's atoms at the bulk's mean volume for an atom. The excess energy is at 0 K, over as much of the bulk crystal as its atoms make. 1 fΩ m² is 10⁻¹⁵ Ω m², and one quantum is 77.5 µS.", "structure_found_by": "It's a flat cut through the crystal. It keeps r²SCAN's bulk lattice along its plane, in the shortest repeat. PBEsol relaxed all its atoms, both as cut and from a shaken start with no symmetry. The shaken one ended no lower, to within 5 meV, so r²SCAN then relaxed the other. Longer repeats and other packings weren't searched, so it needn't be the lowest form, and a real film might reconstruct or break up. r²SCAN's relaxation has 0.1 eV of smearing, and k-points that span 40 Å or more. With those it also tried a start with parallel moments and one with mixed signs. The cell is 0.378 eV lower with moments, so it was relaxed again with them, and the other methods start from those. Each method's final run also started from larger moments, whose state is taken, with no further relaxation, if it's over 3 meV lower. Another magnetic order may be lower still.", "tests": "Our sums gave free electrons' exact conductance within 1% in one, two and three dimensions, but they can miscount at a node or a small gap, usually upwards, unless the mesh there is very fine. Several metals' bulk conductances are within about 1% of those that a second code, our DFT code, gave by another method, and CoSi's and CuAl2's within 3%. A finer mesh moved most tested bulks' by at most about 1%. In seven films, of Cu, Ru, Mo, NiAl, MoP, CoSi and NbAs, a cutoff of 600 eV, 5 Å more vacuum, denser k-points or a finer mesh for the bands moved r²SCAN's conductance by at most 1.1%, its excess energy by 0.4% and its work function by 0.03 eV (0.7%). ", "lab_check": "The conductance hasn't been checked against measurements. The work functions missed our check, on 24 clean faces of ten elements, in films of 1.5 nm or more, against Derry, Kern and Worth's recommended values (as arXiv:1902.07811 quotes them). On average r²SCAN's were 0.28 eV (5.9%) off, PBEsol's 0.20 eV (4.2%) and RPBE's 0.41 eV (8.7%), mostly too low, where our mark was 5%. Their changes between faces were 38 to 43% off, against a mark of 35%, though about 89% had the right sign.", "doubts": ["Some of these results are doubtful; see the notes after them."], "results": {"r²SCAN": {"ballistic_conductance_along": {"[11-20]": {"in_quanta_of_2e2_over_h_per_nm_of_width": 2.02, "per_area_of_the_cross_section_per_fOhm_m2": 0.247, "the_bulk's_per_fOhm_m2": 0.408, "over_the_bulk's": 0.606, "quanta_with_the_chemical_potential_shifted_by_eV": {"-0.2": 1.2, "-0.1": 1.5, "+0.1": 2.32, "+0.2": 3.34}, "percent_in_the_up_spin": 34, "conductivity_over_the_bulk's_if_all_states_had_one_lifetime": 0.943}, "[10-10]": {"in_quanta_of_2e2_over_h_per_nm_of_width": 2.33, "per_area_of_the_cross_section_per_fOhm_m2": 0.285, "the_bulk's_per_fOhm_m2": 0.402, "over_the_bulk's": 0.71, "quanta_with_the_chemical_potential_shifted_by_eV": {"-0.2": 1.58, "-0.1": 1.8, "+0.1": 2.63, "+0.2": 3.59}, "percent_in_the_up_spin": 35, "conductivity_over_the_bulk's_if_all_states_had_one_lifetime": 1.08}}, "density_of_states_at_the_chemical_potential_per_eV_and_atom_of_the_conductor": 0.289, "the_bulk's_density_of_states": 0.635, "work_function_eV": 4.03, "excess_energy_eV_per_atom": 0.513, "excess_energy_per_nominal_surface_J_m2": 2.08, "moments_in_the_atoms'_spheres_muB": {"least": -0.03, "most": 1.39, "sum": 2.79}}, "PBEsol": {"lengths_scaled_by": 0.9987, "ballistic_conductance_along": {"[11-20]": {"in_quanta_of_2e2_over_h_per_nm_of_width": 3.05, "per_area_of_the_cross_section_per_fOhm_m2": 0.374, "the_bulk's_per_fOhm_m2": 0.43, "over_the_bulk's": 0.869, "quanta_with_the_chemical_potential_shifted_by_eV": {"-0.2": 4.1, "-0.1": 3.68, "+0.1": 4.15, "+0.2": 4.81}, "percent_in_the_up_spin": 43, "conductivity_over_the_bulk's_if_all_states_had_one_lifetime": 1.13}, "[10-10]": {"in_quanta_of_2e2_over_h_per_nm_of_width": 3.25, "per_area_of_the_cross_section_per_fOhm_m2": 0.398, "the_bulk's_per_fOhm_m2": 0.424, "over_the_bulk's": 0.938, "quanta_with_the_chemical_potential_shifted_by_eV": {"-0.2": 4.52, "-0.1": 3.9, "+0.1": 4.25, "+0.2": 4.85}, "percent_in_the_up_spin": 43, "conductivity_over_the_bulk's_if_all_states_had_one_lifetime": 1.14}}, "density_of_states_at_the_chemical_potential_per_eV_and_atom_of_the_conductor": 0.674, "the_bulk's_density_of_states": 0.719, "work_function_eV": 4.14, "excess_energy_eV_per_atom": 0.589, "excess_energy_per_nominal_surface_J_m2": 2.39, "moments_in_the_atoms'_spheres_muB": {"least": -0.01, "most": 1.09, "sum": 2.38}}, "RPBE": {"lengths_scaled_by": 1.0118, "ballistic_conductance_along": {"[11-20]": {"in_quanta_of_2e2_over_h_per_nm_of_width": 2.05, "per_area_of_the_cross_section_per_fOhm_m2": 0.248, "the_bulk's_per_fOhm_m2": 0.417, "over_the_bulk's": 0.596, "quanta_with_the_chemical_potential_shifted_by_eV": {"-0.2": 3.4, "-0.1": 2.26, "+0.1": 2.86, "+0.2": 4.58}, "percent_in_the_up_spin": 31, "conductivity_over_the_bulk's_if_all_states_had_one_lifetime": 0.902}, "[10-10]": {"in_quanta_of_2e2_over_h_per_nm_of_width": 2.36, "per_area_of_the_cross_section_per_fOhm_m2": 0.286, "the_bulk's_per_fOhm_m2": 0.41, "over_the_bulk's": 0.698, "quanta_with_the_chemical_potential_shifted_by_eV": {"-0.2": 3.78, "-0.1": 2.59, "+0.1": 3.08, "+0.2": 4.6}, "percent_in_the_up_spin": 33, "conductivity_over_the_bulk's_if_all_states_had_one_lifetime": 0.985}}, "density_of_states_at_the_chemical_potential_per_eV_and_atom_of_the_conductor": 0.395, "the_bulk's_density_of_states": 0.732, "work_function_eV": 3.96, "excess_energy_eV_per_atom": 0.487, "excess_energy_per_nominal_surface_J_m2": 1.93, "moments_in_the_atoms'_spheres_muB": {"least": -0.02, "most": 1.22, "sum": 2.63}}}, "agreement_on_the_conductance_per_area": {"[11-20]": {"range_across_methods_as_percent_of_their_mean": 44, "it_is": "below the bulk's in every method"}, "[10-10]": {"range_across_methods_as_percent_of_their_mean": 35, "it_is": "below the bulk's in every method"}}, "inside_the_film": {"about": "In r²SCAN. The shares of the conductance along [11-20] weigh each state by its projections on the atoms' spheres, which favour d orbitals.", "layers": 3, "spacings_of_the_top_layers_in_the_bulk_and_here_A": [[2.107, 2.128], [2.107, 2.128]], "percent_of_the_conductance_by_layer_from_the_top": [["VSi2", 35.9], ["VSi2", 28.2], ["VSi2", 35.9]]}, "structure_in_r²SCAN": {"repeat_A": [[4.5326, 0.0, 0.0], [2.2663, 3.9254, 0.0]], "currents'_directions": {"[11-20]": [1.0, 0.0, 0.0], "[10-10]": [0.866, -0.5, 0.0]}, "atoms_A": [["Si", 3.433, 4.571, 7.446], ["Si", 5.632, 3.279, 7.446], ["V", 3.399, 1.963, 7.525], ["Si", 6.799, 5.194, 9.6], ["Si", 2.266, 2.656, 9.6], ["V", 4.533, 3.925, 9.6], ["Si", 3.433, 3.279, 11.754], ["Si", 5.632, 4.571, 11.754], ["V", 1.133, 1.963, 11.675]], "their_moments_muB": [-0.02, -0.02, 1.39, -0.03, -0.03, 0.15, -0.02, -0.02, 1.39]}, "notes_on_the_results": {"doubts": ["It has moments in r²SCAN, unlike the bulk in these runs. r²SCAN tends to overestimate a metal's moments, so they may be too large or spurious."]}, "run_times": ["r²SCAN relaxation of a bulk crystal, in VASP, 2 runs (9 atoms): 75 to 182 s each on 16 vCPUs (AMD EPYC, Intel Xeon).", "r²SCAN bands of a bulk crystal, in VASP (9 atoms): 498 s on 32 vCPUs (AMD EPYC).", "PBEsol relaxation of a bulk crystal, in VASP, 2 runs (9 atoms): 41 to 96 s each on 16 vCPUs (AMD EPYC).", "PBEsol bands of a bulk crystal, in VASP (9 atoms): 171 s on 32 vCPUs (AMD EPYC).", "RPBE relaxation of a bulk crystal, in VASP, 2 runs (9 atoms): 20 to 122 s each on 16 vCPUs (AMD EPYC, Intel Xeon).", "RPBE bands of a bulk crystal, in VASP (9 atoms): 220 s on 32 vCPUs (AMD EPYC).", "PBEsol relaxation of a film, in VASP, 2 runs (9 atoms): 138 to 259 s each on 16 vCPUs (AMD EPYC).", "r²SCAN relaxation of a film, in VASP, 2 runs (9 atoms): 357 to 362 s each on 16 vCPUs (AMD EPYC).", "r²SCAN single point of a film, in VASP, 3 runs (9 atoms): 437 to 672 s each on 16 vCPUs (AMD EPYC, Intel Xeon).", "r²SCAN bands of a film, in VASP (9 atoms): 8,545 s on 16 vCPUs (AMD EPYC).", "r²SCAN single point of a bulk crystal, in VASP (9 atoms): 181 s on 16 vCPUs (AMD EPYC).", "PBEsol bands of a film, in VASP (9 atoms): 2,737 s on 16 vCPUs (AMD EPYC).", "PBEsol single point of a film, in VASP (9 atoms): 249 s on 16 vCPUs (Intel Xeon).", "PBEsol single point of a bulk crystal, in VASP (9 atoms): 67 s on 16 vCPUs (AMD EPYC).", "RPBE bands of a film, in VASP (9 atoms): 4,892 s on 16 vCPUs (AMD EPYC).", "RPBE single point of a film, in VASP (9 atoms): 173 s on 16 vCPUs (AMD EPYC).", "RPBE single point of a bulk crystal, in VASP (9 atoms): 120 s on 16 vCPUs (Intel Xeon)."]}